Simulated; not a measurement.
{"formula": "BiGaIr2S6", "space_group": "P2_1/m", "property": "self-trapping of a carrier as a small polaron", "of": {"carrier": "hole"}, "method": {"name": "r²SCAN supercell at one k-point, searched from several distortions in PBEsol, with the carrier's self-interaction avoided by taking its energy from an orbital of the distorted, neutral cell and its forces from a run with a twentieth of it", "program": "VASP 6.6.1, with our DFT code for the permittivities", "known_error": "In 34 cases in oxides and halides, of which only three were free holes, it agreed with measurement on whether a carrier traps itself."}, "notes": ["Only a few of the crystal's bonds and sites were distorted, so a trap elsewhere isn't ruled out.", "The values leave out spin–orbit coupling."], "caution": "The crystal's structure or ground state is in some doubt; see the notes after the results.", "values": {"trapping_energy_eV": 0.0}, "structure": {"cell": {"a": 10.56, "b": 3.683, "c": 11.565, "beta": 116.24}, "sites": [["Bi", "2e", 0.0995, 0.25, 0.372], ["Ga", "2e", 0.6623, 0.25, 0.9211], ["Ir", "2e", 0.2516, 0.25, 0.7526], ["Ir", "2e", 0.4572, 0.25, 0.3532], ["S", "2e", 0.0499, 0.25, 0.7963], ["S", "2e", 0.2537, 0.25, 0.1446], ["S", "2e", 0.4587, 0.25, 0.7228], ["S", "2e", 0.6322, 0.25, 0.5699], ["S", "2e", 0.6399, 0.25, 0.107], ["S", "2e", 0.8554, 0.25, 0.3917]], "relaxed_in": "r²SCAN", "starting_structure": "a calculated one from the Open Quantum Materials Database"}, "ground_state": {"method": "r²SCAN", "program": "our DFT code", "energy_above_hull_meV_per_atom": 28, "magnetic_order": "none"}, "notes_on_the_results": {"notes": ["The supercell has 60 atoms, and its images lie 10.6 Å apart. In that cell, at one mean-value k-point, away from Γ, VASP relaxed eight starting distortions with PBEsol, in which none bound the hole, and then the likeliest of them with r²SCAN. In r²SCAN, at that k-point, the undistorted cell's highest filled orbital is 58% on Ir, 31% on S and 7% on Bi, counting only what lies within spheres about the atoms.", "No self-trapped hole was found. From the likeliest starting structure it spread too far to count as localised in both functionals, even when the forces that it exerts on the atoms were artificially increased. So the trapping energy is given as 0. A large polaron, wider than the cell, isn't ruled out.", "A starting distortion around a single atom was calculated for Ir, S and Bi, and for no other element. A lower state may have been missed, since the starting structures covered two of the six sites of S. Much of the valence-band top lies on Ir.", "The remaining notes are on the crystal's structure and ground state.", "Spin–orbit coupling narrows the gap in r²SCAN little, if at all. In our tests on such compounds of Pb, Bi or Po, that gap was typically 20 to 30% narrower than HSE06's, which may itself be too wide."]}, "run_times": {"this_property": ["Our DFT code, r²SCAN single point (20 atoms, 24 k-points): 22 s on 4 vCPUs (AMD EPYC).", "Our DFT code, r²SCAN single point (20 atoms, 100 k-points): 16 s on 16 vCPUs (AMD EPYC).", "Our DFT code, r²SCAN DFPT Γ-point phonons, permittivity and Born charges with their ground state (20 atoms, 70 k-points, further k-points of its own for the field's response): 3.5 min on 16 vCPUs (AMD EPYC)."]}}